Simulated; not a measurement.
{"formula": "HfRuIrGa", "space_group": "F-43m", "property": "Mössbauer parameters", "of": {"nucleus": "99Ru"}, "method": {"name": "r²SCAN", "program": "dft", "known_error": "In our tests its isomer shifts missed 11 measured ones by 0.06 mm/s on average, of a range of 1.9."}, "notes": ["The parameters are for atoms at rest. Velocities are for the γ ray of 89.4 keV.", "The isomer shift is against Ru metal, from the density at the nucleus by a straight line that is fitted to the measured shifts of 11 sites. Four of those are complex ions, which we calculated in salts of our own choice.", "The values leave out spin–orbit coupling."], "structure": {"cell": {"a": 6.254}, "sites": [["Hf", "4a", 0, 0, 0], ["Ru", "4c", 0.25, 0.25, 0.25], ["Ir", "4d", 0.75, 0.75, 0.75], ["Ga", "4b", 0.5, 0.5, 0.5]], "relaxed_in": "r²SCAN", "starting_structure": "a calculated one from the Open Quantum Materials Database"}, "values": {"sites": {"Ru": {"isomer_shift_mm_per_s": -0.54, "quadrupole_coupling_mm_per_s": 0}}}, "ground_state": {"method": "r²SCAN", "program": "dft", "energy_above_hull_meV_per_atom": 0, "magnetic_order": "none"}, "notes_on_the_results": {"notes": ["By Löwdin's projections, Ru's d orbitals hold 7.50 electrons. These counts move charge from anions to cations, so they compare only between sites with like neighbours, and to about 0.03 electron."]}, "run_times": {"this_property": ["r²SCAN single point with electric field gradients, 2 runs (4 atoms): 24 s (19×19×19 k-mesh) and 42 s (25×25×25 k-mesh) on 4 vCPUs (AMD EPYC).", "r²SCAN single point (4 atoms, 15×15×15 k-mesh): 20 s on 4 vCPUs (AMD EPYC).", "Together these used 5.7 vCPU-minutes."]}}